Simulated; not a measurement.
{"material": "amorphous Al₅₆Ca₄₄ oxynitride with 14% N", "family": "silicate glasses and oxynitrides", "design": {"base": "Al", "second": "Ca", "second_percent": 44, "third": null, "third_percent": 0, "fourth": null, "fourth_percent": 0, "nitrogen": 14}, "nominal_atomic_percent": {"Al": 25.5, "Ca": 20.03, "N": 7.63, "O": 46.84}, "method": "The learned potential PET-MAD-S 1.6 cooled 6 melts of about 101 atoms (starting temperature 3400 to 3800 K) at 76 to 83 K/ps, with its pressure corrected to DFT's, to 45% of their starting temperature, and then to 300 K in a few ps. r²SCAN+rVV10 then relaxed each glass's atoms and volume at 0 K. Springs kept the hot anions from pairing. So fast a quench leaves more disorder than a real glass has, and the composition may really crystallise or unmix. VASP then calculated the cells in r²SCAN+rVV10 at one k-point, without spin. A cell counts as relaxed if no force is over 0.15 eV/Å. A learned potential proposes how the ions follow a strain or a field, and directions in which it slides are pinned. That can leave one cell's modulus a fifth too high. The moduli are Voigt's averages, an upper bound. Neighbours are counted within 1.32 times the cation's usual distance to its three nearest anions, and their means are over the cations. The mean bond length averages each kind of bond's median. The formation energy is from the elements' crystals and molecules, whose runs had their own cutoff and k-meshes, with no correction. The electrons' responses are plain r²SCAN's. The spectrum is of independent electrons on a finer mesh, with the empty bands raised by HSE06's shift. Tauc's line is fitted where α is 30,000 to 200,000 per cm, and no gap is given where it ends well below the cells' lowest transitions. The index is at 633 nm, from ε∞ in a finite field, with that spectrum's dispersion.", "check_against_measurements": {"summary": "Against measurements on dense films and bulk glasses of oxides and oxynitrides, this method's mean error, and its root-mean-square error in a change, were: density 1% low and 5% (45 cases); Young's modulus 18% low and 21% (29 cases); index 1% high and 3% (34 cases); dielectric constant κ 3% low and 37% (76 cases); Tauc gap 13% low and 23% (31 cases, and 1 with no value). Over amorphous materials of all sorts, they were 1% high and 2% for 50 bond lengths, and 1% high and 13% for 53 coordination numbers. No formation energy or thermal conductivity was compared.", "properties": {"density": {"bar": "met", "least_change_taken_as_resolved": "12%"}, "Young's modulus": {"bar": "missed, with an error in a change of 21% (23% among films), against a bar of 11% and 64% for predicting no change", "least_change_taken_as_resolved": "26%"}, "refractive index": {"bar": "missed, with an error in a change of 4.1% among films, against a bar of 3.5% and 19% for predicting no change", "least_change_taken_as_resolved": "7%"}, "dielectric constant κ": {"bar": "missed, with an error in a change of 37% (45% among films), against a bar of 15% and 90% for predicting no change", "least_change_taken_as_resolved": "57%"}, "Tauc gap": {"bar": "missed, with an error in a change of 23%, against a bar of 9% and 39% for predicting no change", "least_change_taken_as_resolved": "26%"}, "mean bond length": {"bar": "missed, with an error in a change of 2.7% among films, against a bar of 2% and 22% for predicting no change", "least_change_taken_as_resolved": "4%"}, "mean coordination number": {"bar": "missed, with an error in a change of 13% (15% among films), against a bar of 10% and 69% for predicting no change", "least_change_taken_as_resolved": "17%"}}}, "density_g_per_cm3": {"mean": 2.973, "standard_error": 0.035, "cells": 6}, "youngs_modulus_gpa": {"mean": 104.093, "standard_error": 5.335, "cells": 6}, "refractive_index": {"mean": 1.787, "standard_error": 0.005, "cells": 4}, "static_dielectric_constant": {"mean": 11.257, "standard_error": 0.352, "cells": 4}, "tauc_gap_ev": {"mean": 4.633, "standard_error": 0.049, "cells": 4}, "mean_coordination": {"mean": 4.876, "standard_error": 0.042, "cells": 6}, "mean_bond_length_angstrom": {"mean": 2.111, "standard_error": 0.005, "cells": 6}, "formation_energy_ev_per_atom": {"mean": -2.976, "standard_error": 0.012, "cells": 6}, "reuss_lower_bound_on_youngs_modulus_gpa": 97.695, "neighbours": {"Al": {"N": {"number": 0.864, "median_distance_angstrom": 1.851}, "O": {"number": 3.195, "median_distance_angstrom": 1.779}}, "Ca": {"N": {"number": 0.562, "median_distance_angstrom": 2.558}, "O": {"number": 5.355, "median_distance_angstrom": 2.369}}, "N": {"Al": {"number": 2.891, "median_distance_angstrom": 1.851}, "Ca": {"number": 1.478, "median_distance_angstrom": 2.558}}, "O": {"Al": {"number": 1.739, "median_distance_angstrom": 1.779}, "Ca": {"number": 2.29, "median_distance_angstrom": 2.369}}}, "spectrum": {"note": "Near and below the gap it includes the defect states that so fast a quench leaves.", "photon_energy_ev": [3.6, 4.1, 4.6, 5.1, 5.6, 6.1, 6.6, 7.1, 7.6], "epsilon_2": [0.0, 0.011, 0.061, 0.176, 0.302, 0.568, 0.943, 1.446, 1.992]}, "notes_on_the_results": {"remarks": ["HSE06's highest filled and lowest empty levels at Γ, which may be a defect's, lie 4.03, 3.63, 3.87, 4.41 eV apart in the cells. It puts the six levels on each side of the gap 0.99 eV further apart, on average, than r²SCAN does.", "Tauc's line is fitted to the cells' mean r²SCAN spectrum of independent electrons, raised by that much, where α is 30,000 to 200,000 cm⁻¹. α first reaches 10,000 cm⁻¹ at 4.75 eV and 100,000 cm⁻¹ at 6.30 eV.", "The cells' own indices are 1.785, 1.774, 1.801, 1.788, and those cells' mean density is 3.024 g/cm³."]}, "run_times": ["melt and quench on the learned potential PET-MAD-S 1.6 (with VASP's single points, to correct its pressure), 6 runs (99 to 103 atoms): 5,976 to 7,716 s each on 4 vCPUs (AMD EPYC).", "r²SCAN+rVV10 relaxation in VASP, 6 runs (99 to 103 atoms): 236 to 576 s each on 16 vCPUs (AMD EPYC, Intel Xeon).", "r²SCAN response to a field in VASP, 4 runs (99 to 103 atoms): 866 to 1,781 s each on 16 vCPUs (AMD EPYC).", "r²SCAN+rVV10 force constants in VASP, 4 runs (99 to 103 atoms): 300 to 834 s each on 16 vCPUs (AMD EPYC).", "r²SCAN+rVV10 elastic constants in VASP, 6 runs (99 to 103 atoms): 644 to 1,561 s each on 16 vCPUs (AMD EPYC, Intel Xeon).", "HSE06 levels in VASP, 4 runs (99 to 103 atoms): 137 to 225 s each on 16 vCPUs (AMD EPYC, Intel Xeon).", "r²SCAN optical spectrum in VASP, 4 runs (99 to 103 atoms): 651 to 808 s each on 16 vCPUs (AMD EPYC, Intel Xeon)."]}